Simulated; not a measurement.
{"material": "amorphous SiO₂/largely crystalline HfO₂ with an oxide layer of 50% Al and 50% Dy, at 3.6×10¹⁴ cations/cm²", "family": "thinner and thicker dipole layers between amorphous silica and largely crystalline hafnia", "design": {"dopant": "Al", "codopant": "Dy", "share": 50, "cations": 4}, "added_cations_1e14_per_cm2": {"Al": 1.81, "Dy": 1.81}, "method": "Learned potentials made this structure. NEP89 quenched the two films, and PET-MAD relaxed them, and then, with every mass set to 25 u, melted the middle of the stack at 5000 K, held it at 3200 K for 4.5 ps, cooled it to 1400 K in 9 ps and then to 100 K, and relaxed it. r²SCAN in our DFT code at 500 eV (PAW, Γ point, dipole correction) then relaxed it for up to 12 steps, towards 0.12 eV/Å. Atoms tagged 0 stayed where the potentials put them, and those tagged 2 moved as one body. The undoped stacks' and crystalline oxides' values were calculated beforehand in our DFT code, with the same PAW files. A threshold shift is the vacuum step of a blank, which is the same stack with a layer of HfO₂, less this stack's. The learned potential is poor for open 4f shells, so it melted Y in place of Dy, and only the DFT relaxation tells the two apart. There Dy is trivalent, with its 4f electrons held in the core, so their levels are left out of the gap. The blank's layer has as many cations as this one. What HSE06 adds to the blank is taken from a blank with eight. No cell was tested for whether bonds still join the silica to the hafnia.", "check_against_measurements": "At this dose the method failed its check. With La, Al and Y, mean shifts from the blank were 0.165 V off, where predicting no shift gives 0.166, though the three came out in the measured order. From the stack with no layer, which wasn't the check's zero, they were 0.05 V off. The measured values were interpolated or scaled from other doses, and the other elements and quantities are unchecked at this one. Measured with Al alone, in other stacks: +40 mV for each 10¹⁴/cm² (Suarez-Segovia et al., IEEE Electron Device Letters), and +0.12 V for 0.56 nm of its oxide (Zheng et al., IEEE Transactions on Electron Devices, 2022). Measured with Dy alone, in other stacks: about −0.25 V from a 1 nm cap, of which an unknown share reached the interface (Van Elshocht et al., Journal of Vacuum Science and Technology B 27, 209, 2009).", "limits": "There is no silicon channel, gate metal or fixed charge, and the layer was put at the interface by hand. The potentials have no explicit long-range electrostatics. PET-MAD's energies favour large dipoles more than r²SCAN's do, so it probably exaggerates differences between layers. The slab's free faces can set its gap. The melt's height is fixed by an assumed volume for each oxide, which the added thickness mostly repeats.", "note": "This is one small glass. Its step scatters from glass to glass by 0.6 to 1.2 V, depending on the layer, so only the mean of many is a prediction. A state's shares are as our DFT code divides it among the atoms, and another division would give other shares.", "caution": "Some of these results are doubtful; see the notes after them.", "zero_of_the_shifts": "The blank only adds HfO₂ to HfO₂, which should shift nothing, yet its vacuum step lies 0.21 ± 0.05 V from that of the stack with no layer, for an unknown cause. So the zero of these shifts is unsure by about that much, and those from the blank were mostly more negative than the measured ones. This layer's mean shift is negative from the blank and positive from the stack with no layer, so the calculation doesn't show which way it moves a threshold.", "threshold_shift_of_all_cells_V": {"mean": -0.112, "standard_error": 0.088, "cells": 124, "mean_from_the_stack_with_no_layer": 0.103}, "r2SCAN": {"vacuum_step_hafnia_less_silica_eV": -1.86, "slab_gap_eV": 4.158, "highest_filled_state_shares": {"O": 0.95, "Si": 0.01, "Hf": 0.04, "Al": 0.0, "Dy": 0.0}, "lowest_empty_state_shares": {"O": 0.39, "Si": 0.0, "Hf": 0.61, "Al": 0.0, "Dy": 0.0}, "threshold_shift_V": -0.025, "largest_force_left_eV_per_angstrom": 0.04, "dopants": {"Al": {"effective_coordination_number": 3.67, "oxygen_bond_angstrom": 1.745, "share_of_its_oxygens_on_Si": 0.86, "share_of_its_oxygens_on_Hf": 0.29}, "Dy": {"effective_coordination_number": 5.22, "oxygen_bond_angstrom": 2.261, "share_of_its_oxygens_on_Si": 0.62, "share_of_its_oxygens_on_Hf": 0.62}}, "Si_O_Si_bridges": 39, "oxygens_on_one_Si": 18, "O_O_bonds": 0}, "structure_from_the_learned_potentials": {"cell_angstrom": [10.5, 10.5, 29.0], "elements": "O O Si O Si Si Si O O O O Si O O O O O O O Si O Si O Si O Si Si O O Si O Si O O O O O Si O O Si O Si Si O O Si O O O O Si Si O O O Si O Si O O O O O O O O Si O Si Si O Hf O O Hf O Hf O O Hf O Hf O O O O O Hf Hf O O Hf O O O O Hf O O Hf O O O O O O O Hf Hf O O O O Hf O Hf O Hf Hf O O Hf Hf Hf O O Hf O O Hf O Hf O O O O Hf O Hf O O O O O Al Dy O Dy Al O O O O", "tags": "0111000110110110100101010110110110111100010001011111101100011000100111012211111112222121122112112121121111221221212222211222112122222111221121211111111111", "positions_angstrom": [[1.367, 3.552, 9.497], [0.684, 4.658, 11.715], [6.876, 4.879, 10.028], [4.37, 2.676, 13.386], [2.68, 0.043, 7.702], [1.785, 3.06, 8.0], [7.221, 2.867, 6.385], [5.794, 7.882, 15.379], [8.873, 8.455, 11.194], [1.906, 1.447, 7.933], [6.32, 9.282, 11.669], [4.778, 9.65, 12.002], [5.672, 4.278, 9.089], [0.588, 8.591, 15.345], [7.522, 6.859, 13.454], [3.459, 10.0, 9.048], [2.412, 0.861, 13.54], [0.466, 3.497, 7.075], [2.461, 7.602, 9.027], [9.915, 0.844, 12.16], [6.526, 1.433, 5.984], [4.538, 7.881, 14.323], [8.234, 2.994, 7.738], [7.756, 9.648, 10.976], [9.153, 5.465, 7.008], [6.262, 6.133, 12.628], [7.985, 0.936, 14.22], [6.089, 9.77, 7.218], [8.511, 0.518, 11.375], [2.924, 2.352, 16.522], [8.081, 5.749, 9.326], [0.015, 8.671, 11.268], [0.095, 2.074, 11.383], [5.876, 3.805, 6.598], [3.15, 7.818, 15.07], [0.778, 7.331, 11.798], [6.328, 6.088, 11.029], [1.167, 3.254, 11.071], [10.291, 7.312, 8.321], [7.688, 7.738, 7.796], [4.943, 3.433, 7.909], [7.445, 9.959, 13.83], [8.811, 6.591, 8.128], [9.366, 3.856, 6.855], [3.839, 0.305, 6.554], [3.845, 8.588, 11.184], [5.399, 0.698, 6.95], [2.594, 2.714, 11.595], [10.469, 6.08, 13.95], [6.067, 4.558, 13.041], [4.498, 9.346, 13.597], [0.996, 5.926, 12.697], [7.3, 3.483, 12.631], [5.242, 8.067, 9.008], [7.302, 3.615, 10.988], [9.523, 1.179, 13.693], [3.756, 8.474, 9.579], [8.5, 3.417, 5.466], [6.584, 8.789, 8.385], [4.346, 0.663, 11.722], [2.466, 5.598, 13.309], [1.533, 9.385, 7.405], [3.312, 3.668, 7.698], [7.314, 9.8, 9.434], [3.113, 0.459, 18.737], [0.505, 9.265, 9.798], [5.182, 1.82, 8.141], [9.862, 8.412, 16.366], [7.106, 2.064, 13.38], [3.392, 1.691, 12.588], [1.046, 8.33, 8.584], [0.28, 9.956, 12.228], [8.378, 9.778, 22.0], [4.88, 0.714, 23.527], [6.866, 1.757, 18.188], [3.051, 8.622, 19.268], [4.779, 4.428, 19.904], [3.913, 4.427, 14.108], [9.677, 1.5, 18.383], [2.316, 9.023, 17.382], [10.267, 3.18, 19.353], [10.125, 5.646, 21.718], [1.374, 4.527, 22.004], [3.128, 0.39, 21.715], [3.126, 5.637, 21.709], [8.406, 8.399, 15.792], [10.128, 0.395, 21.707], [4.233, 1.346, 16.437], [8.674, 5.528, 17.59], [6.628, 7.113, 23.1], [1.376, 0.712, 23.528], [1.621, 4.214, 19.879], [5.085, 0.609, 18.125], [1.373, 3.154, 23.478], [3.521, 5.703, 17.118], [2.751, 3.474, 15.402], [4.873, 3.156, 23.482], [8.203, 0.305, 17.677], [3.126, 3.112, 21.522], [9.944, 9.657, 17.423], [6.483, 3.343, 19.356], [8.375, 5.966, 23.534], [2.013, 6.909, 18.978], [10.259, 4.358, 17.806], [6.572, 4.628, 17.801], [1.35, 9.509, 19.89], [10.126, 8.369, 21.521], [6.627, 8.367, 21.517], [5.578, 6.19, 16.986], [10.128, 7.116, 23.106], [4.877, 5.964, 23.523], [4.912, 9.565, 19.807], [10.128, 3.119, 21.52], [8.391, 4.1, 19.763], [3.128, 7.111, 23.097], [3.127, 8.363, 21.513], [10.128, 1.862, 23.102], [6.629, 0.394, 21.71], [6.628, 1.86, 23.105], [3.019, 2.278, 19.72], [1.145, 1.667, 19.752], [8.378, 0.712, 23.528], [1.377, 9.777, 21.999], [3.127, 1.86, 23.106], [0.995, 0.222, 18.31], [4.72, 7.13, 18.815], [8.376, 8.408, 23.473], [3.187, 5.356, 19.009], [4.876, 8.405, 23.471], [8.379, 3.154, 23.476], [4.876, 4.522, 22.003], [6.628, 5.642, 21.712], [8.377, 4.529, 22.005], [5.002, 1.87, 19.712], [4.884, 6.816, 13.136], [7.34, 7.03, 18.132], [1.379, 8.406, 23.472], [4.878, 9.776, 21.999], [8.091, 9.717, 19.673], [6.615, 8.438, 19.344], [1.379, 5.965, 23.529], [10.112, 7.014, 17.177], [6.622, 3.115, 21.524], [8.222, 5.45, 15.753], [3.06, 3.208, 17.95], [7.305, 8.397, 14.519], [2.265, 10.005, 15.112], [5.19, 5.235, 15.348], [1.778, 6.942, 16.567], [8.822, 5.594, 14.14], [8.608, 4.219, 13.154], [1.67, 1.263, 16.586], [8.019, 1.0, 15.829], [6.394, 9.666, 17.657]]}, "structure_after_r2SCAN": {"cell_angstrom": [10.5, 10.5, 29.0], "elements": "O O Si O Si Si Si O O O O Si O O O O O O O Si O Si O Si O Si Si O O Si O Si O O O O O Si O O Si O Si Si O O Si O O O O Si Si O O O Si O Si O O O O O O O O Si O Si Si O Hf O O Hf O Hf O O Hf O Hf O O O O O Hf Hf O O Hf O O O O Hf O O Hf O O O O O O O Hf Hf O O O O Hf O Hf O Hf Hf O O Hf Hf Hf O O Hf O O Hf O Hf O O O O Hf O Hf O O O O O Al Dy O Dy Al O O O O", "tags": "0111000110110110100101010110110110111100010001011111101100011000100111012211111112222121122112112121121111221221212222211222112122222111221121211111111111", "positions_angstrom": [[1.367, 3.552, 9.497], [0.688, 4.784, 11.705], [6.836, 4.951, 10.048], [4.362, 2.881, 13.415], [2.68, 0.043, 7.702], [1.785, 3.06, 8.0], [7.221, 2.867, 6.385], [5.767, 8.127, 15.413], [8.861, 8.557, 11.241], [1.906, 1.447, 7.933], [6.307, 9.423, 11.693], [4.754, 9.798, 11.989], [5.672, 4.278, 9.089], [0.6, 8.97, 15.46], [7.492, 7.089, 13.465], [3.459, 10.0, 9.048], [2.418, 1.067, 13.585], [0.466, 3.497, 7.075], [2.461, 7.602, 9.027], [9.883, 0.956, 12.172], [6.526, 1.433, 5.984], [4.502, 8.092, 14.355], [8.234, 2.994, 7.738], [7.744, 9.741, 10.982], [9.153, 5.465, 7.008], [6.245, 6.334, 12.643], [7.949, 1.14, 14.272], [6.089, 9.77, 7.218], [8.491, 0.621, 11.365], [2.861, 2.704, 16.61], [8.081, 5.749, 9.326], [0.003, 8.772, 11.281], [0.069, 2.204, 11.43], [5.876, 3.805, 6.598], [3.14, 8.078, 15.159], [0.786, 7.442, 11.778], [6.296, 6.189, 11.04], [1.157, 3.36, 11.086], [10.291, 7.312, 8.321], [7.688, 7.738, 7.796], [4.943, 3.433, 7.909], [7.332, 10.201, 13.891], [8.811, 6.591, 8.128], [9.366, 3.856, 6.855], [3.839, 0.305, 6.554], [3.857, 8.691, 11.18], [5.399, 0.698, 6.95], [2.592, 2.86, 11.612], [10.475, 6.268, 13.934], [6.057, 4.777, 13.135], [4.466, 9.528, 13.59], [0.996, 6.059, 12.687], [7.28, 3.694, 12.707], [5.242, 8.067, 9.008], [7.251, 3.742, 11.068], [9.484, 1.284, 13.706], [3.756, 8.474, 9.579], [8.5, 3.417, 5.466], [6.584, 8.789, 8.385], [4.324, 0.819, 11.733], [2.479, 5.776, 13.282], [1.533, 9.385, 7.405], [3.312, 3.668, 7.698], [7.314, 9.8, 9.434], [3.045, 0.884, 18.848], [0.505, 9.265, 9.798], [5.182, 1.82, 8.141], [9.832, 8.811, 16.431], [7.097, 2.289, 13.459], [3.403, 1.871, 12.617], [1.046, 8.33, 8.584], [0.267, 10.081, 12.209], [8.314, 10.242, 22.1], [4.816, 1.178, 23.627], [6.808, 2.182, 18.275], [3.004, 9.074, 19.379], [4.736, 4.876, 20.005], [3.916, 4.653, 14.126], [9.611, 1.925, 18.474], [2.329, 9.413, 17.477], [10.19, 3.613, 19.454], [10.061, 6.11, 21.818], [1.309, 4.991, 22.104], [3.064, 0.854, 21.816], [3.062, 6.102, 21.809], [8.415, 8.698, 15.785], [10.064, 0.859, 21.808], [4.165, 1.686, 16.531], [8.623, 5.957, 17.625], [6.563, 7.578, 23.2], [1.311, 1.176, 23.628], [1.553, 4.66, 19.975], [5.032, 1.031, 18.244], [1.309, 3.618, 23.578], [3.466, 6.073, 17.271], [2.73, 3.782, 15.446], [4.808, 3.62, 23.582], [8.141, 0.724, 17.771], [3.061, 3.576, 21.622], [9.876, 10.064, 17.485], [6.425, 3.779, 19.444], [8.31, 6.43, 23.634], [1.96, 7.358, 19.099], [10.184, 4.774, 17.903], [6.528, 5.034, 17.874], [1.29, 9.956, 19.986], [10.062, 8.833, 21.621], [6.562, 8.831, 21.617], [5.482, 6.545, 17.046], [10.063, 7.58, 23.206], [4.813, 6.428, 23.623], [4.865, 10.022, 19.911], [10.064, 3.583, 21.62], [8.32, 4.532, 19.878], [3.064, 7.575, 23.197], [3.063, 8.828, 21.613], [10.064, 2.326, 23.202], [6.564, 0.859, 21.81], [6.564, 2.324, 23.206], [2.948, 2.704, 19.824], [1.072, 2.104, 19.842], [8.314, 1.177, 23.628], [1.313, 10.242, 22.099], [3.063, 2.325, 23.206], [0.913, 0.654, 18.404], [4.662, 7.575, 18.94], [8.312, 8.872, 23.574], [3.126, 5.808, 19.165], [4.812, 8.87, 23.571], [8.315, 3.618, 23.576], [4.812, 4.987, 22.103], [6.564, 6.106, 21.812], [8.313, 4.994, 22.106], [4.937, 2.32, 19.807], [4.872, 7.016, 13.179], [7.271, 7.444, 18.185], [1.315, 8.87, 23.572], [4.814, 10.241, 22.1], [8.016, 10.136, 19.759], [6.544, 8.843, 19.417], [1.315, 6.429, 23.63], [10.075, 7.434, 17.286], [6.558, 3.58, 21.625], [8.237, 5.798, 15.784], [2.976, 3.568, 18.028], [7.277, 8.625, 14.55], [2.325, 10.324, 15.243], [5.085, 5.532, 15.448], [1.75, 7.352, 16.724], [8.819, 5.847, 14.158], [8.582, 4.455, 13.202], [1.612, 1.612, 16.662], [8.0, 1.28, 15.879], [6.33, 10.079, 17.749]]}, "notes_on_the_results": {"known_limit": "Where our DFT code holds a lanthanide's 4f shell in the core, it uses pslibrary's PAW files with an added f projector. That projector was set by agreement with VASP, so a repeat in VASP isn't wholly independent. "}, "run_times": ["melt and quench of 2 cells with the learned potential PET-MAD, 64 runs (154 atoms): 1,965 to 4,939 s each on 4 vCPUs (AMD EPYC, Intel Xeon).", "r²SCAN relaxation in our DFT code, 126 runs (154 atoms): 100 to 594 s each on 16 vCPUs (AMD EPYC, Intel Xeon).", "HSE06 single point in our DFT code, 4 runs (154 atoms): 413 to 609 s each on 16 vCPUs (AMD EPYC)."]}